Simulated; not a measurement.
{"formula": "Pb(SCN)Cl", "space_group": "Pnma", "property": "band gap under pressure", "method": {"name": "r²SCAN, from cells of slightly less and more volume with the shape and atoms relaxed, at 0 K", "program": "dft", "known_error": "In our tests of r²SCAN on nine mostly stiff crystals without moments, the gap's dE/d ln V was on average 1.0 eV from the measured one and its dE/dP 7 meV per GPa, though a soft crystal's error per GPa can be many times that."}, "notes": ["The slopes leave out spin–orbit coupling, which can change them.", "The remaining notes are on the crystal's structure and ground state.", "Without spin–orbit coupling, the gap in r²SCAN of a halide of Tl or Pb is typically about 10% too narrow.", "With spin–orbit coupling a gap in r²SCAN is usually too narrow, so it needn't be nearer the real one than the gap without."], "caution": "Some of these results are doubtful; see the notes after them.", "structure": {"cell": {"a": 10.133, "b": 4.225, "c": 9.853}, "sites": [["Pb", "4c", 0.1957, 0.25, 0.0728], ["C", "4c", 0.0193, 0.25, 0.6405], ["N", "4c", 0.1295, 0.25, 0.6032], ["S", "4c", 0.3659, 0.25, 0.8092], ["Cl", "4c", 0.4026, 0.25, 0.3978]], "relaxed_in": "r²SCAN", "starting_structure": "a measured one from the Crystallography Open Database"}, "values": {"gap_slope_with_pressure_meV_per_GPa": null, "gap_slope_with_log_volume_eV": null, "least_direct_gap_slope_with_log_volume_eV": null, "hydrostatic_bulk_modulus_GPa": 29.9}, "ground_state": {"method": "r²SCAN", "program": "dft", "energy_above_hull_meV_per_atom": 174, "band_gap_eV": 3.44, "band_gap_with_spin_orbit_eV": 2.83, "magnetic_order": "none"}, "notes_on_the_results": {"notes": ["With 2% less and more volume (steps of 0.02 in ln V), and the shape and atoms relaxed, the pressure changes by +0.64 and −0.56 GPa, which is a bulk modulus of 29.9 GPa. Each 1% of volume changes a by 0.15%, b by 0.28% and c by 0.56%.", "The r²SCAN gap changes by −21 meV when squeezed and by +10 meV when stretched. Those make no single slope. The squeezed side alone gives a dE/d ln V of 1.04 eV and the stretched side 0.52, and neither counts as a result.", "The least direct gap changes by −21 meV when squeezed and by +10 meV when stretched. Those make no single slope. The squeezed side alone gives a dE/d ln V of 1.04 eV and the stretched side 0.52, and neither counts as a result."]}, "run_times": {"this_property": ["r²SCAN relaxation in a fixed cell, 8 runs (20 atoms, 90 k-points): from 10 s (1 step) to 24 s (6 steps) on 16 vCPUs (AMD EPYC), summing to 2.3 min.", "r²SCAN single point with band energies, 3 runs (20 atoms, 24 k-points, bands at 24 k-points): 8 s each on 16 vCPUs (AMD EPYC), summing to 24 s.", "Together these used 43 vCPU-minutes."]}}